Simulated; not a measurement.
{"formula": "Nd3Te4", "space_group": "I-43d", "property": "the gap and the moments in HISS, a hybrid with two range separations", "method": {"name": "a middle-range hybrid, starting from the crystal as relaxed in r²SCAN+rVV10", "program": "dft", "run_in": "HISS", "in_general": "HISS has exact exchange only at middle range (Lucero et al., 2012). Spin–orbit coupling and zero-point motion are left out. Allowing for those, in our tests it usually beat HSE06 in main-group semiconductors above 1.5 eV (tetrahedral ones mostly within 0.3), copper and silver halides, and wide-gap ionic crystals, though there it stays too narrow. Narrower gaps were too wide, and transition-metal oxides' by up to 3 eV. The DFT code gives the levels and the moments, and our own scripts find the band edges among them.", "caveats": ["The 4f electrons of Nd are held in the core, so these bands lack their levels, some of which may really lie inside a gap.", "The authors of HISS fitted its three parameters partly to the band gaps of a small set of solids, and this crystal may have been among them.", "Our PAW files hold the 4f electrons of Nd in the core, as those of a trivalent ion, so its 4f moments and levels are left out unless a method treats that shell by name."]}, "notes": ["The DFT code calculated the crystal as relaxed in r²SCAN+rVV10, with no atom moved, in HISS, which has exact exchange only at middle range, on PBE: at most 36%, where two electrons are 0.8 Å apart, and none where they meet or are far apart.", "The ground state has no moments and none were allowed here, so a gap that needs them would be missed.", "The 4f electrons of Nd are held in the core, so these bands lack their levels, some of which may really lie inside a gap."], "values": {"band_gap_by_HISS_in_eV": 0, "excess_of_the_least_direct_gap_over_the_band_gap_by_HISS_in_eV": null}, "structure": {"cell": {"a": 9.501}, "sites": [["Nd", "12a", 0.375, 0, 0.25], ["Te", "16c", 0.0743, 0.0743, 0.0743]], "relaxed_in": "r²SCAN+rVV10", "starting_structure": "a measured one from the Crystallography Open Database"}, "notes_on_the_results": {"notes": ["Band gap (HISS): none.", "Band gap (r²SCAN+rVV10): none, so it is a metal. The density of states at the Fermi level, averaged over about 0.1 eV, is 0.67 per eV per atom."]}, "run_times": {"this_calculation": ["HISS single point with band energies (14 atoms, 32 k-points, bands at 3 k-points): 3.9 min on 16 vCPUs (Intel Xeon)."]}}